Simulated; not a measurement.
{"formula": "CaVP2O7", "space_group": "P-1", "property": "orbital make-up of the electronic states", "method": {"name": "r²SCAN+U (U = 1 eV on V), with Löwdin's projections of the states", "program": "our DFT code", "known_error": "In our tests on eleven compounds of Cr to Ni, VASP's U, which acts on other orbitals than our DFT code's, gave the d states 1 to 9 points more of the valence edge, in one made the lowest empty state another band's, and moved the d states' centre up by up to 0.4 eV and the anion's p down by up to 0.6 in the five where those were compared, while another choice of orbitals often changes a share by 10 to 60% of itself."}, "notes": ["Our DFT code projects the states on free atoms' orbitals, made orthogonal by Löwdin's method, and our own script averages over energy, so counts and shares are approximate.", "A shell's centre is the mean energy of the middle 80% of its filled states, over all its element's atoms, and its marks are the means around their 10% and 90% points. Its count includes its share of the bonds, so a formally empty shell has one too.", "What a shell has below the lowest energy that is counted, as in the 2s bands of N, O and F, is left out, so its count can be short.", "Energies are from the valence-band top, and states are counted down to −12 eV. A shell may have gaps between its marks, so its centre is a mean and needn't be a level. Weight in a distant band can pull a mark far out, and the centre too.", "The U lowers the filled states of the shell that it acts on and raises the empty ones, so these figures depend on its size.", "The shares of the highest filled and the lowest empty state are means over any states that are degenerate with them. Those within 0.3 eV can differ, since a flatter band nearby can outweigh that state.", "The empty d shell of Ca is projected on for the shares, and not for the counts.", "The d shell of Ca is wide enough to take in part of the neighbours' states, so its weight in the filled states can be too high.", "The remaining notes are on the crystal's structure and ground state.", "In our tests on oxides, the gap in r²SCAN with a U missed measured ones by 0.5 eV on average, and was about as often too wide as too narrow.", "r²SCAN+U can choose the wrong magnetic order, or give one to a crystal that really has none."], "caution": "Some of these results are doubtful; see the notes after them.", "structure": {"cell": {"a": 6.493, "b": 6.59, "c": 6.606, "alpha": 66.01, "beta": 87.29, "gamma": 82.97}, "sites": [["Ca", "2i", 0.1284, 0.2363, 0.3105], ["V", "2i", 0.3508, 0.3988, 0.7225], ["P", "2i", 0.1428, 0.7353, 0.2415], ["P", "2i", 0.3725, 0.8631, 0.8215], ["O", "2i", 0.0248, 0.3839, 0.8052], ["O", "2i", 0.0648, 0.8817, 0.3596], ["O", "2i", 0.2317, 0.8999, 0.0155], ["O", "2i", 0.2636, 0.708, 0.757], ["O", "2i", 0.322, 0.5543, 0.3612], ["O", "2i", 0.3733, 0.1003, 0.6468], ["O", "2i", 0.414, 0.2423, 0.0762]], "relaxed_in": "r²SCAN+U (U = 1 eV on V)", "starting_structure": "a calculated one from the Materials Project"}, "values": {"filled_shells": {"V 3d": {"electrons_per_atom": 3.4, "centre_eV": -0.67, "lower_mark_eV": -5.7, "upper_mark_eV": 0.0}, "P 3p": {"electrons_per_atom": 1.0, "centre_eV": -7.73, "lower_mark_eV": -9.1, "upper_mark_eV": -5.3}, "O 2p": {"electrons_per_atom": 4.9, "centre_eV": -5.58, "lower_mark_eV": -8.6, "upper_mark_eV": -3.5}}, "shares_within_0.3_eV_of_the_valence_band_top_percent": {"V 3d": 91, "O 2p": 7, "the rest": 1}, "shares_within_0.3_eV_of_the_conduction_band_bottom_percent": {"V 3d": 17, "Ca 3d": 7, "O 2p": 4, "P 3p": 2, "the rest": 70}, "shares_of_the_highest_filled_state_percent": {"V 3d": 89, "O 2p": 10, "the rest": 1}, "shares_of_the_lowest_empty_state_percent": {"Ca 3d": 5, "V 3d": 4, "O 2p": 2, "P 3p": 1, "the rest": 89}}, "ground_state": {"method": "r²SCAN+U", "program": "our DFT code", "energy_above_hull_meV_per_atom": 0, "magnetic_order": "antiferromagnetic"}, "notes_on_the_results": {"notes": ["The rest of the states lies in shells that aren't named, such as most elements' outer s, or in no orbital, as between the atoms. At the conduction-band bottom it is so large that the named shells are a poor description. Most metals' empty p shells aren't projected on, so their neighbours' counts and shares take in part of that weight."]}, "run_times": {"this_property": ["Our DFT code, r²SCAN+U single point with density of states, 2 runs (44 atoms, 48 k-points, 405-point k-mesh for the density of states, spin-polarised): 3.7 to 4.0 min each on 16 vCPUs (AMD EPYC).", "Of these, the runs added for the analysis of the shells (methods run: r²SCAN+U) used 59 vCPU-minutes.", "Of these, the runs added for the analysis of the band edges (methods run: r²SCAN+U) used 63 vCPU-minutes.", "A calculation may also rest on runs that weren't added for it."]}}